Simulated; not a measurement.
{"formula": "WSe2", "space_group": "R3m", "property": "vacancy", "of": {"defect": "Se vacancy", "site": ["Se", "3a", 0, 0, 0.2491], "charge": 0}, "method": {"name": "r²SCAN+rVV10 supercell, relaxed in a fixed cell", "program": "dft", "known_error": "In 25 pure metals the vacancy's energy was 0.3 eV from the measured one on average and up to 1.1 eV off, and five vacancies other than O's in compounds with a gap were 0.2 to 1.1 eV too low; no alloy or metallic compound was checked, and of magnetic compounds only two oxides, whose O vacancies were 0.3 and 0.9 eV too high."}, "notes": ["It is in a supercell of 75 atoms that repeats every 11.6 Å.", "In the compound the chemical potential of Se is at most its element's, and wherever it is lower, the vacancy costs less by as much.", "Only the neutral defect was calculated, though in a crystal with a gap a charged one may cost less.", "An element's sites are numbered in the order in which the structure lists them.", "The values leave out spin–orbit coupling.", "The remaining notes are on the crystal's structure and ground state.", "The gap in r²SCAN+rVV10 is typically 20 to 30% too narrow, by our tests.", "With spin–orbit coupling a gap in r²SCAN+rVV10 is usually too narrow, so it needn't be nearer the real one than the gap without."], "structure": {"cell": {"a": 3.302, "c": 19.741}, "sites": [["W", "3a", 0, 0, 0], ["Se", "3a", 0, 0, 0.2491], ["Se", "3a", 0, 0, 0.4177]], "relaxed_in": "r²SCAN+rVV10", "starting_structure": "a calculated one from the Alexandria database"}, "values": {"formation_energy_with_its_atom_put_in_its_element_eV": 3.06, "the_same_with_no_atom_moved_eV": 3.42, "element_as": "trigonal Se (space group P3_121)", "change_of_net_moment_muB": 0.0}, "ground_state": {"method": "r²SCAN+rVV10", "program": "dft", "energy_above_hull_meV_per_atom": 0, "magnetic_order": "none"}, "notes_on_the_results": {"notes": ["Of the sites that DFT relaxed, the cheapest is Se1.", "Relaxing moves the nearest atoms: 3 W by 0.04 Å inwards.", "The crystal's gap in r²SCAN+rVV10 is 1.16 eV, and the vacancy leaves no level deep in it, and no free electrons or holes. Its empty levels lie down to about 0.2 eV under the conduction band, and its filled levels lie in the valence band or near it, so any electrons that it frees lie that low, which doesn't rule out a deep donor.", "A learned potential (PET-OMat) gave DFT its first guesses, and found no other low minimum by pushing the atoms around this vacancy. Also relaxed: Se2, 0.01 eV higher (its largest move is Se's 0.17 Å)."]}, "run_times": {"this_property": ["The learned potential PET-OMat, relaxations of a supercell with a vacancy (74 atoms, 2 defect positions): 47 s on 16 vCPUs (AMD EPYC).", "r²SCAN+rVV10 relaxation in a fixed cell, 3 runs (4 k-points): from 23 s (74 atoms, 5 steps) to 31 s (75 atoms, 4 steps) on 16 vCPUs (AMD EPYC), summing to 78 s.", "r²SCAN+rVV10 single point, 8 runs (74 atoms): from 15 s (4 k-points) to 55 s (3×3×3 k-mesh) on 16 vCPUs (AMD EPYC), summing to 3.7 min.", "r²SCAN+rVV10 single point (3 atoms, 675 k-points): 7 s on 4 vCPUs (AMD EPYC).", "Together these used 94 vCPU-minutes.", "Its runs, timed or not, include those on the perfect crystal, but not any shared ones behind its element's energy."]}}